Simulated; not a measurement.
{"formula": "C12H12CdI2N2", "space_group": "C2/c", "property": "refractive index and optical absorption", "method": {"name": "r²SCAN+rVV10 by independent particles, moved to HSE06's gap, without excitons, local fields, phonons or spin–orbit coupling", "program": "dft", "known_error": "In our tests on 54 crystals with direct gaps over 1.2 eV, it missed the refractive index measured below the gap by 3% on average, while Abbe numbers were about a quarter too high, and absorption near the edge was often only half the measured."}, "notes": ["Local fields would lower the index and the absorption most for light polarised perpendicular to its chains. If p, d or f levels of I form a band edge, spin–orbit coupling mixes them, which can brighten a weak or forbidden transition, though not one that parity forbids, and can shrink the spread between polarisations.", "The onsets share the error of HSE06's gap. In our tests on 150 semiconductors to which it gave 1 to 4 eV, HSE06 missed the measured gap by 0.3 eV on average, and was up to about 1 eV too narrow in ionic ones.", "Coordinates of k are in the reciprocal axes of the conventional cell.", "The remaining notes are on the crystal's structure and ground state.", "The gap in r²SCAN+rVV10 is typically 20 to 30% too narrow, by our tests.", "With spin–orbit coupling a gap in r²SCAN+rVV10 is usually too narrow, so it needn't be nearer the real one than the gap without."], "caution": "Some of these results are doubtful; see the notes after them.", "structure": {"cell": {"a": 18.161, "b": 10.051, "c": 7.791, "beta": 99.37}, "sites": [["N", "8f", 0.0624, 0.2339, 0.3724], ["H", "8f", 0.0446, 0.0986, 0.8456], ["H", "8f", 0.1431, 0.3389, 0.5318], ["H", "8f", 0.1561, 0.0866, 0.0674], ["H", "8f", 0.2183, 0.1149, 0.8298], ["H", "8f", 0.2264, 0.4265, 0.3271], ["H", "8f", 0.2511, 0.2423, 0.7069], ["Cd", "4e", 0, 0.4242, 0.25], ["C", "8f", 0.0338, 0.1154, 0.3172], ["C", "8f", 0.0672, 0.002, 0.8869], ["C", "8f", 0.1234, 0.2397, 0.4929], ["C", "8f", 0.1305, 0.0048, 0.5123], ["C", "8f", 0.161, 0.1279, 0.5675], ["C", "8f", 0.2297, 0.1407, 0.7004], ["I", "8f", 0.0973, 0.3875, 0.9529]], "relaxed_in": "r²SCAN+rVV10", "starting_structure": "a measured one from the Crystallography Open Database"}, "values": {"refractive_index_at_long_wavelengths": 1.91, "electronic_permittivity": 3.66, "refractive_index_at_589_nm": 1.99, "refractive_index_at_589_nm_by_polarisation": {"at 37° from c": 1.77, "along b": 1.98, "at 46° from a": 2.21}, "birefringence_at_long_wavelengths": 0.36, "birefringence_at_589_nm": 0.437, "abbe_number": 14, "onset_of_direct_absorption_at_1_per_μm_eV": 3.29, "onset_above_band_gap_eV": 0.07, "onset_of_direct_absorption_at_10_per_μm_eV": 3.89, "direct_absorption_at_589_nm_per_μm": 0, "efficiency_of_an_ideal_solar_cell_0.5_μm_thick_by_direct_absorption_percent": 2.1}, "ground_state": {"method": "r²SCAN+rVV10", "program": "dft", "energy_above_hull_meV_per_atom": 145, "magnetic_order": "none"}, "notes_on_the_results": {"notes": ["Every transition is moved up by 0.68 eV, which makes the least direct gap 3.28 eV, as in HSE06. The band gap in HSE06 is 3.23 eV, and without phonons nothing is absorbed between the two.", "The transition across r²SCAN+rVV10's least direct gap, at a point near k = (0.42, 0.25, 0.1), is weak: its Kane energy 2|p|²/m is 0.03 eV, as a mean over polarisations. The first transition at that point whose mean Kane energy is 1 eV or more lies 0.98 eV higher.", "Some polarisation reaches 1 per μm at 3.28 eV, and each has done so by 3.52 eV. But they don't all reach it at once until 3.69 eV.", "Up to 10 eV, the mean ε₂, smoothed by 0.1 eV, has peaks of 5.6 at 4.2 eV, 4.0 at 5.9 eV and 3.9 at 6.9 eV.", "Spin–orbit coupling, which is left out, narrows the least direct gap by 0.22 eV, and may move the onsets by as much."]}, "run_times": {"this_property": ["HSE06 single point with band energies (58 atoms, 18 k-points, bands at 6 k-points): 35 s on 32 vCPUs (AMD EPYC).", "r²SCAN+rVV10 single point with independent-particle optics (58 atoms, 24 k-points, 12-point k-mesh for the optics, 281 bands, k·p interpolation between the k-points): 62 s on 16 vCPUs (AMD EPYC).", "r²SCAN+rVV10 single point with independent-particle optics (58 atoms, 24 k-points, 1 k-point for the optics, 86 empty bands): 26 s on 16 vCPUs (AMD EPYC).", "Together these used 42 vCPU-minutes."]}}